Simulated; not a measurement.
{"formula": "RaMnSbF", "space_group": "P4/nmm", "property": "Mössbauer parameters", "of": {"nucleus": "121Sb"}, "method": {"name": "r²SCAN+rVV10", "program": "dft", "known_error": "In our tests its isomer shifts missed 16 measured ones by 0.5 mm/s on average, and its quadrupole couplings missed 83 measured ones of various elements, three of them Sb's, by 10% in the median."}, "notes": ["The parameters are for atoms at rest. Velocities are for the γ ray of 37.13 keV. The coupling is eQVzz, for the ground level's tabulated quadrupole moment Q of −543 mb (Stone, IAEA, INDC(NDS)-0833, 2021).", "The hyperfine field rests on the calculated magnetic order, leaves out its orbital and dipolar parts, and isn't given as a value. At Sb in Pd₂MnSb it was 15% too large (Phys. Rev. C 13, OSTI 7362589).", "The isomer shift is against InSb, from the density at the nucleus by a straight line that is fitted to the measured shifts of 16 sites. In our tests that line put InSb itself at +0.47 mm/s, and not at zero. How well it ranks similar crystals hasn't been tested.", "Spin–orbit coupling is left out, which can move the gradients at and beside Sb. In our tests it moved some heavy elements' by next to nothing, and Bi's in Bi₂Se₃ by over half.", "The gradients are those of the magnetic state, whose order, uneven filling of the orbitals or slight distortion can give a site a gradient or an asymmetry that the structure's symmetry forbids.", "The remaining notes are on the crystal's structure and ground state.", "Nearly all the compounds of Ra from which the hull is built are copies of like elements' compounds, so a missing competing phase is likelier than usual.", "Without a U, the gap in r²SCAN+rVV10 of a compound with moments on an open d shell can be several times too narrow.", "With spin–orbit coupling a gap in r²SCAN+rVV10 is usually too narrow, so it needn't be nearer the real one than the gap without.", "r²SCAN+rVV10 can choose the wrong magnetic order, or give one to a crystal that really has none."], "values": {"sites": {"Sb": {"isomer_shift_mm_per_s": 1.41, "quadrupole_coupling_mm_per_s": 1.41, "Vzz_1e21_V_per_m2": -3.22, "asymmetry": 0, "Vzz_axis": "along c", "contact_hyperfine_field_T": null}}}, "structure": {"origin_choice": 2, "cell": {"a": 4.537, "c": 9.963}, "sites": [["Ra", "2c", 0.25, 0.25, 0.3489], ["Mn", "2a", 0.75, 0.25, 0], ["Sb", "2c", 0.25, 0.25, 0.841], ["F", "2b", 0.75, 0.25, 0.5]], "relaxed_in": "r²SCAN+rVV10", "starting_structure": "a guess, made by putting other elements into another crystal's structure, with its cell estimated from like compounds, by learned potentials and a fit to DFT's volumes"}, "ground_state": {"method": "r²SCAN+rVV10", "program": "dft", "energy_above_hull_meV_per_atom": 0, "magnetic_order": "antiferromagnetic"}, "notes_on_the_results": {"notes": ["At Sb the calculation gives a contact hyperfine field of zero.", "By Löwdin's projections, Sb's valence shell holds 1.58 s and 4.25 p electrons, of which the p orbital along the axis of Vzz holds 1.45 electrons, and the two across it 1.40 each on average. These counts move charge from anions to cations, so they compare only between sites with like neighbours, and to about 0.03 electron. In our tests an imbalance of under 0.2 electron followed the gradient poorly. In a few test crystals an s electron was worth about −19 mm/s of shift, and a p electron +1."]}, "run_times": {"this_property": ["r²SCAN+rVV10 single point with electric field gradients (8 atoms, 192 k-points, spin-polarised): 2.4 min on 4 vCPUs (Intel Xeon).", "r²SCAN+rVV10 single point (8 atoms, 192 k-points, spin-polarised): 1.7 min on 4 vCPUs (Intel Xeon).", "Together these used 16 vCPU-minutes."]}}